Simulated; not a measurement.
{"formula": "Ca2Au3Ga4", "space_group": "Cmce", "property": "Bader charges", "method": {"name": "r²SCAN, with Bader's analysis of the density", "program": "our DFT code", "known_error": "In our tests on over 100 crystals, our DFT code's and VASP's mean charges of an element differed by 0.01 e in the median, and by about 0.3 e at most, in perchlorates, where our DFT code's match a calculation with all the electrons."}, "notes": ["Sites are numbered by element in the order of the structure's list, and are given only where an element's atoms differ by 0.05 e or more.", "A Bader charge is not an oxidation state: in a salt it's usually smaller, and in an alloy it also counts how the atoms share the space.", "Our own script averages the atoms' charges, and gives any maximum of the density on a bond between two like atoms of a non-metal or metalloid to those atoms.", "Electrons between the atoms, as in an electride, count as an atom's unless the density has a maximum there.", "The values leave out spin–orbit coupling."], "structure": {"cell": {"a": 5.823, "b": 15.615, "c": 7.787}, "sites": [["Ca", "8f", 0, 0.1067, 0.4047], ["Au", "4a", 0, 0, 0], ["Au", "8e", 0.25, 0.2677, 0.25], ["Ga", "8e", 0.25, 0.4353, 0.25], ["Ga", "8f", 0, 0.1782, 0.0164]], "relaxed_in": "r²SCAN", "starting_structure": "a calculated one from the Alexandria database"}, "values": {"mean_charges_e": {"Ca": 1.39, "Au": -1.05, "Ga": 0.1}, "charges_of_unlike_sites_e": {"Au1": -1.24, "Au2": -0.96, "Ga1": -0.05, "Ga2": 0.25}, "mean_basin_volumes_Å3": {"Ca": 14.1, "Au": 25.3, "Ga": 18.2}}, "ground_state": {"method": "r²SCAN", "program": "our DFT code", "energy_above_hull_meV_per_atom": 85, "magnetic_order": "none"}, "run_times": {"this_property": ["Our DFT code, r²SCAN single point with Bader charges (18 atoms, 300 k-points): 29 s on 16 vCPUs (Intel Xeon)."]}}